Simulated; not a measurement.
{"title": "The residual resistivity of Co2Si (space group Pnma) with O between the sites, 3.1 for each 100 of all its sites", "composition, at.%": {"Co": 64.6, "Si": 32.3, "O": 3.0}, "the perfect crystal": "Co2Si (space group Pnma), Pnma (62)", "series": ["The residual resistivity of Co2Si (space group Pnma) with O between the sites", "The residual resistivity of Co2Si (space group Pnma) with defects, about 3 for each 100 of all the crystal's sites", "The residual resistivity of conductors with O between the sites, about 3 for each 100 of all the crystal's sites"], "method": "The Kubo–Greenwood formula, summed by our own script on the levels and velocities of plane-wave PAW DFT in VASP 6.6.1, in PBEsol, r²SCAN and LDA, all on structures that PBEsol relaxed at 520 eV on 2×2×2 k-points. Each method has one self-consistent run on each cell, on 8 other inequivalent k-points, at 400 eV, with a Gaussian smearing of 0.1 eV and the PBE PAW datasets O, Si and Co. The moments are collinear and began parallel, but were free to turn over, and no other magnetic order was tried. Each spin's resistivity is fitted alone, and the two are combined in parallel, as if no spin flipped. PBEsol comes first, since r²SCAN tends to overestimate metals' moments. Since weak moments are easily lost, each run's charge first settled without spin, and moments of 0.8 μB on each Co then had 20 steps of plain mixing, before Pulay's. The atoms' relaxation lacked that care, and may have had smaller moments or none. A periodic cell conducts perfectly by itself, so each one's conductivity, as a mean over directions, was summed with an added scattering rate η of 0.1 to 0.5 eV (a Lorentzian's half width), and fitted to 1/(ρ + aη) + cη. The result is the cells' mean ρ, and the extrapolation is our own. The atoms are at rest, so it leaves out phonons, as well as grain boundaries, surfaces, spin–orbit coupling and localisation beyond the cell.", "structures found by": "Three supercells of different shapes each had 128 Co and 64 Si sites. In each, 6 O atoms were put at random, but at least 2.45 Å apart, on images of one place. That place is the lowest that the learned potential PET-MAD found for a lone one, by relaxing it from 8 holes and points between neighbours. Each cell was shaken and relaxed on PET-MAD, and PBEsol then relaxed its atoms and its cell. The disorder is frozen in, and wasn't annealed. We didn't calculate whether the crystal would hold so much, or would hold it in this form, so a real film may instead have other defects, clusters or a second phase.", "our tests": "We compared about 680 of our results with about 3 defects for each 100 sites, in PBEsol, with the dilute limit by another method and program, which they needn't match exactly. In hosts with ample carriers, about 530 defects with no spin gave a median of 0.99 times that limit, with four fifths between 0.78 and 1.22 times, and all between 0.3 and 2.5. Another 70 weak scatterers, whose limit is under 5 µΩ·cm, gave 0.8 to 2.3 times, and 34 that were run with spin 0.2 to 1.9. In semimetals and other hosts with few carriers, 46 gave 0.1 to 3.3 times. That leaves out the cases that we call unresolved and ten whose guests lay in another place, and no larger amount was compared. The functionals share these errors, so their spread is no bound on them.", "lab check": "This method narrowly passed its lab check on crystals. r²SCAN (or PBEsol, for three with moments) was off by a factor of 1.32 on average, where our limit for passing is 1.35, against the measured residual resistivities of 21 crystals with 2 to 26% of vacancies or solutes. It gave 0.6 to 1.3 times the measured value, but 3.5 times for one nitride whose perfect crystal is unstable. It put in the right order all ten pairs that differ only in amount, and whose measured values differ by over 20%. None had interstitials or exchanged atoms, and none was of NiAl, TiN, Ru, Mo, Rh or Ir.", "doubts": ["Its moments began parallel, and its electrons' spins never flip. Unaligned moments or spin–orbit coupling could raise the value. r²SCAN tends to overestimate metals' moments.", "Some of these results are doubtful; see the notes after them."], "results": {"LDA": {"the same for each spin alone, along the starting moments and against them, as a mean over the cells with spin, µΩ·cm": [210, 330], "the same for the perfect crystal, which should give zero, µΩ·cm": 52.0, "states at the Fermi level, per eV and atom": 0.88, "the perfect crystal's states there": 0.99, "mean and largest size of an atom's moment, μB": [0.2, 0.78], "each cell's net moment and the sum of its atoms' moments' sizes, μB": [[37.5, 38.9], [37.4, 38.8], [36.8, 38.2]]}}, "the methods' range, as % of their mean": 2, "the resistivity over the number of defects for each 100 of all the sites, µΩ·cm": {"LDA": 41}, "the first cell": {"vectors, Å": [[-9.737, -3.685, -7.051], [-9.748, 3.677, 7.07], [0.011, 11.048, -7.063]], "atoms, Å": [["O", -7.32, 5.54, -3.51], ["O", -14.6, 7.37, 0.01], ["O", -7.22, 3.68, 3.54], ["O", -12.23, 3.69, 3.56], ["O", -7.32, 5.52, -10.59], ["O", -9.74, -0.02, -0.03], ["Si", -11.15, 11.95, -2.76], ["Si", -13.39, 2.7, 2.6], ["Si", -3.89, 8.26, -7.79], ["Si", -10.69, 2.75, 0.73], ["Si", -11.06, 4.67, 4.51], ["Si", -3.39, 2.75, -4.26], ["Si", -3.89, 0.9, -0.71], ["Si", -10.64, 6.45, 0.76], ["Si", -11.17, 8.28, -2.75], ["Si", -13.07, 10.15, -4.29], ["Si", -13.42, 8.35, -0.93], ["Si", -10.94, 10.07, -6.12], ["Si", -6.42, 0.92, -2.76], ["Si", -8.3, 2.75, -4.29], ["Si", -8.55, 0.97, -0.96], ["Si", -6.05, 2.69, -6.15], ["Si", -6.31, 11.95, -2.8], ["Si", -8.39, 2.69, 2.6], ["Si", -8.76, 11.95, -0.71], ["Si", -5.85, 2.74, 0.76], ["Si", -6.09, 4.55, -2.62], ["Si", -8.5, 6.53, -4.42], ["Si", -8.77, 4.58, -0.75], ["Si", -5.83, 6.45, -6.32], ["Si", -15.84, 1.01, -2.57], ["Si", -8.29, 6.47, 2.81], ["Si", -18.5, 0.94, -0.72], ["Si", -5.83, 6.45, 0.75], ["Si", -6.31, 8.31, -2.76], ["Si", -8.25, 10.11, -4.25], ["Si", -8.76, 8.29, -0.73], ["Si", -5.75, 10.12, -6.28], ["Si", -16.09, 4.59, -2.78], ["Si", -18.03, 6.42, -4.27], ["Si", -8.72, 0.93, -7.82], ["Si", -15.56, 6.43, -6.32], ["Si", -15.88, 8.21, -2.64], ["Si", -8.5, 6.51, -11.5], ["Si", -8.87, 4.6, -7.8], ["Si", -15.59, 10.12, -6.32], ["Si", -11.2, 8.28, -9.84], ["Si", -13.06, -0.93, -4.27], ["Si", -13.59, 8.27, -7.82], ["Si", -10.74, -0.9, -6.32], ["Si", -1.44, 4.59, -2.77], ["Si", -3.31, 6.44, -4.27], ["Si", -3.9, 4.6, -0.71], ["Si", -10.74, 10.11, 0.79], ["Si", -11.21, 0.92, -2.8], ["Si", -13.17, 2.76, -4.3], ["Si", -13.71, 0.92, -0.76], ["Si", -10.74, 2.76, -6.32], ["Si", -11.28, 4.6, -9.81], ["Si", -3.41, 10.12, -4.25], ["Si", -13.61, 4.61, -7.79], ["Si", -0.97, 10.12, -6.29], ["Si", -11.29, 4.59, -2.81], ["Si", -13.19, 6.43, -4.29], ["Si", -13.59, 4.59, -0.74], ["Si", -10.73, 6.47, -6.29], ["Si", -6.29, 8.28, -9.84], ["Si", -8.31, -0.95, -4.28], ["Si", -8.78, 8.3, -7.79], ["Si", -15.61, 2.78, 0.79], ["Co", -12.99, 2.75, 0.42], ["Co", -11.32, 11.95, -0.42], ["Co", -10.5, 2.72, 3.11], ["Co", -13.73, 11.99, -3.07], ["Co", -14.45, 0.91, 1.53], ["Co", -9.93, 13.8, -1.49], ["Co", -11.97, 12.0, -5.06], ["Co", -2.62, 10.02, -8.87], ["Co", -12.87, 6.4, 0.46], ["Co", -1.62, 0.92, -0.39], ["Co", -10.6, 6.41, 3.1], ["Co", -4.2, 0.97, -3.02], ["Co", -14.42, 4.62, 1.54], ["Co", -9.92, -0.89, -8.57], ["Co", -11.95, 4.66, 1.82], ["Co", -2.63, 2.74, -1.96], ["Co", -13.09, 10.13, -6.63], ["Co", -11.27, 8.28, -0.43], ["Co", -10.56, 10.11, -3.93], ["Co", -13.73, 8.3, -3.14], ["Co", -14.4, 8.27, -5.56], ["Co", -9.91, 10.14, -1.51], ["Co", -11.99, 8.25, -5.06], ["Co", -12.33, 10.16, -1.99], ["Co", -8.22, 2.77, -6.62], ["Co", -6.4, 0.89, -0.43], ["Co", -5.71, 2.76, -3.94], ["Co", -8.93, 0.91, -3.14], ["Co", -9.57, 0.92, -5.54], ["Co", -5.05, 2.75, -1.49], ["Co", -7.15, 0.89, -5.07], ["Co", -7.5, 2.82, -2.03], ["Co", -8.14, 2.72, 0.41], ["Co", -16.18, 8.27, -7.53], ["Co", -5.52, 2.7, 3.06], ["Co", -8.83, 11.98, -3.04], ["Co", -9.53, 0.93, 1.69], ["Co", -14.8, 10.11, -8.6], ["Co", -7.05, 11.97, -5.04], ["Co", -7.49, 13.73, -1.82], ["Co", -8.14, 6.45, -6.6], ["Co", -6.48, 4.6, -0.44], ["Co", -5.54, 6.5, -3.97], ["Co", -9.07, 4.55, -3.06], ["Co", -9.58, 4.62, -5.5], ["Co", -5.04, 6.45, -1.52], ["Co", -7.12, 4.52, -5.21], ["Co", -7.5, 6.54, -1.81], ["Co", -8.16, 6.44, 0.48], ["Co", -16.22, 0.94, -0.39], ["Co", -15.47, 2.75, -3.97], ["Co", -8.96, 4.64, 3.99], ["Co", -9.53, 4.59, 1.52], ["Co", -14.79, 2.81, -1.51], ["Co", -7.1, 4.7, 1.85], ["Co", -17.24, 2.76, -1.97], ["Co", -7.97, 10.09, -6.56], ["Co", -6.45, 8.29, -0.43], ["Co", -5.69, 10.11, -3.97], ["Co", -8.88, 8.28, -3.05], ["Co", -9.54, 8.34, -5.53], ["Co", -14.79, 6.44, -8.59], ["Co", -7.08, 8.26, -5.04], ["Co", -7.48, 10.12, -1.97], ["Co", -8.14, 10.11, 0.46], ["Co", -16.19, 4.62, -0.44], ["Co", -15.49, 6.44, -4.01], ["Co", -18.64, 4.6, -3.05], ["Co", -9.53, 8.29, 1.57], ["Co", -14.8, 6.31, -1.69], ["Co", -16.85, 4.59, -5.06], ["Co", -17.28, 6.46, -2.01], ["Co", -17.88, 10.13, -6.6], ["Co", -6.65, 4.65, -7.54], ["Co", -15.3, 10.17, -4.02], ["Co", -9.07, 4.55, -10.11], ["Co", -9.56, 11.95, 1.55], ["Co", -5.06, 6.43, -8.6], ["Co", -16.83, 8.2, -5.24], ["Co", -7.52, 6.56, -8.89], ["Co", -3.28, 2.76, 0.47], ["Co", -11.31, 8.32, -7.5], ["Co", -10.61, -0.92, -4.02], ["Co", -13.75, 8.28, -10.12], ["Co", -4.65, 0.91, 1.56], ["Co", -9.95, 10.04, -8.79], ["Co", -11.98, 8.26, -12.11], ["Co", -12.38, -0.94, -1.99], ["Co", -3.29, 6.42, -6.61], ["Co", -11.35, 0.92, -7.52], ["Co", -0.84, 6.44, -3.97], ["Co", -3.92, 4.61, -3.04], ["Co", -4.62, 4.67, -5.33], ["Co", -9.95, 2.74, -8.59], ["Co", -2.2, 4.58, -5.05], ["Co", -2.61, 6.44, -1.96], ["Co", -13.02, 2.77, -6.6], ["Co", -11.48, 0.95, -0.48], ["Co", -10.6, 2.76, -4.01], ["Co", -13.7, 0.91, -3.09], ["Co", -4.66, 4.61, 1.52], ["Co", -9.95, 2.72, -1.55], ["Co", -11.98, 0.93, -5.09], ["Co", -12.37, 2.76, -2.0], ["Co", -3.27, 10.11, -6.56], ["Co", -11.33, 4.61, -7.49], ["Co", -10.65, 6.42, -11.01], ["Co", -4.01, 8.28, -3.06], ["Co", -4.65, 8.27, -5.5], ["Co", -9.96, 6.46, -8.57], ["Co", -2.24, 8.28, -5.08], ["Co", -12.37, 6.46, -9.02], ["Co", -13.01, 6.44, -6.6], ["Co", -11.29, 4.6, -0.49], ["Co", -10.65, 6.43, -3.96], ["Co", -13.76, 4.59, -3.09], ["Co", -14.42, 4.6, -5.51], ["Co", -9.93, 6.44, -1.52], ["Co", -12.01, 4.6, -5.08], ["Co", -12.36, 6.45, -1.99], ["Co", -8.15, -0.9, -6.59], ["Co", -6.45, 8.29, -7.5], ["Co", -5.78, -0.91, -3.96], ["Co", -8.89, 8.27, -10.14], ["Co", -9.57, -2.73, -5.53], ["Co", -5.06, 10.09, -8.58], ["Co", -7.11, 8.26, -12.11], ["Co", -7.51, -0.95, -1.98]]}, "notes_on_the_results": {"doubts": ["In PBEsol, r²SCAN and LDA the value may be too high, since it would fall by over 15% if each spin's were taken less the perfect crystal's, which should be zero.", "The perfect crystal should give zero, but gives 43 µΩ·cm in PBEsol, 23 µΩ·cm in r²SCAN and 52 µΩ·cm in LDA, as the fit can take low transitions between a crystal's own bands for scattering. So the method may not resolve this value, which could be much too high.", "The perfect crystal has few or slow carriers, which so few k-points sample poorly, so with few or weak defects the value may be off severalfold.", "Any ferromagnetism of this crystal is weak, depends on the functional, and may not be the real crystal's."]}, "run_times": ["relaxations with the learned potential PET-MAD, and not DFT, 5 runs (61 to 198 atoms): 26 to 719 s each on 4 vCPUs (Intel Xeon).", "PBEsol test for moments, in VASP, 4 runs (192 to 198 atoms): 2,063 to 2,517 s each on 32 vCPUs (AMD EPYC, Intel Xeon).", "PBEsol relaxation, in VASP, 4 runs (192 to 198 atoms): 1,879 to 11,236 s each on 32 vCPUs (AMD EPYC).", "r²SCAN single point with optical matrix elements, in VASP, 6 runs (192 to 198 atoms): 7,295 to 14,538 s each on 32 vCPUs (AMD EPYC, Intel Xeon).", "PBEsol single point with optical matrix elements, in VASP, 6 runs (192 to 198 atoms): 5,238 to 9,680 s each on 32 vCPUs (AMD EPYC).", "LDA single point with optical matrix elements, in VASP, 6 runs (192 to 198 atoms): 3,807 to 6,091 s each on 32 vCPUs (AMD EPYC, Intel Xeon)."]}